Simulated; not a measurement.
{"formula": "Sc3Ru3SiP2", "space_group": "P-62m", "property": "Bader charges", "method": {"name": "r²SCAN, with Bader's analysis of the density", "program": "our DFT code", "known_error": "In our tests on over 100 crystals, our DFT code's and VASP's mean charges of an element differed by 0.01 e in the median, and by about 0.3 e at most, in perchlorates, where our DFT code's match a calculation with all the electrons."}, "notes": ["A Bader charge is not an oxidation state: in a salt it's usually smaller, and in an alloy it also counts how the atoms share the space.", "Our own script averages the atoms' charges, and gives any maximum of the density on a bond between two like atoms of a non-metal or metalloid to those atoms.", "Electrons between the atoms, as in an electride, count as an atom's unless the density has a maximum there."], "values": {"mean_charges_e": {"Sc": 1.62, "Ru": -0.78, "Si": 0.27, "P": -1.39}, "mean_basin_volumes_Å3": {"Sc": 9.8, "Ru": 18.6, "Si": 11.8, "P": 19.3}}, "structure": {"cell": {"a": 6.605, "c": 3.589}, "sites": [["Sc", "3f", 0.4115, 0, 0], ["Ru", "3g", 0.752, 0, 0.5], ["Si", "1a", 0, 0, 0], ["P", "2d", "1/3", "2/3", 0.5]], "relaxed_in": "r²SCAN", "starting_structure": "a calculated one, made by putting other elements into a structure from the Materials Project or the Crystallography Open Database and relaxing it with the learned potential PET-OMat"}, "ground_state": {"method": "r²SCAN", "program": "our DFT code", "energy_above_hull_meV_per_atom": 0, "magnetic_order": "none"}, "run_times": {"this_property": ["Our DFT code, r²SCAN single point with Bader charges (9 atoms, 896 k-points): 30 s on 4 vCPUs (AMD EPYC)."]}}